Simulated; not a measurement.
{"formula": "HgP2", "space_group": "P4_32_12", "property": "point defect", "of": {"defect": "C on P's site", "site": ["P", "8b", 0.0181, 0.0192, 0.6257]}, "method": {"name": "HSE06 supercell at one k-point, with the atoms held where r²SCAN left them after a search in PBEsol, and corrected for its size", "program": "VASP 6.6.1, with our DFT code for the band gap and the permittivities, and pydefect 0.10.1 for the correction"}, "notes": ["Charges from +1 to −1 were calculated, in a supercell of 96 atoms whose images lie 10.6 Å apart. There, at one mean-value k-point, away from Γ, VASP relaxed eleven defect structures with PBEsol, and then, with r²SCAN, the best at each charge that the defect held. A relaxation stops, often at its first step in the second functional, once it is predicted to gain under 4 meV more in the first or 8 meV in the second, and that gain is counted. One that runs out of steps may have up to 50 meV left. The size correction (after Kumagai and Oba) uses a static permittivity of 15.4 to 15.8 by axis. Of two sites it is on the one that is lowest at a charge of −1, by 0.04 eV in PBEsol. Its other charges were started only there, and on another site its levels may differ.", "VASP then ran HSE06 on three of the defect's structures and on the perfect cell, with the atoms held. Those are the states that were stable in r²SCAN or might become so, and the hybrid hasn't tested any other charge. The valence-band top is the perfect cell's highest level, moved by r²SCAN's step from its k-point to the true top, and the gap of 1.8 eV is HSE06's by our DFT code. These values leave out spin–orbit coupling, which hardly changes the ground state's gap.", "Only the nearest neighbours are listed, so longer bonds may be left out.", "The remaining notes are on the crystal's structure and ground state.", "The gap in r²SCAN is typically 20 to 30% too narrow, by our tests."], "caution": "Some of these results are doubtful; see the notes after them.", "values": {"host_band_gap_eV": 1.82, "stable_charges": [1, -1], "further_charges_may_be_stable": true, "transition_levels": [{"charges": "+1/-1", "above_valence_band_eV": 0.16, "below_conduction_band_eV": 1.66}]}, "structure": {"cell": {"a": 5.291, "c": 19.747}, "sites": [["Hg", "8b", 0.1294, 0.3486, 0.2047], ["P", "8b", 0.0181, 0.0192, 0.6257], ["P", "8b", 0.1892, 0.708, 0.4343]], "relaxed_in": "r²SCAN", "starting_structure": "a guess, made by putting other elements into another crystal's structure, and relaxing or resizing it with learned potentials"}, "ground_state": {"method": "r²SCAN", "program": "our DFT code", "energy_above_hull_meV_per_atom": 0, "magnetic_order": "none"}, "notes_on_the_results": {"notes": ["As the Fermi level rises through the gap, the defect's charge goes from +1 to −1. (+1/−1) lies 0.16 eV above the valence-band top and 1.66 eV below the conduction-band bottom. It takes more than one electron at once, but there the charge 0 lies 0.03 eV higher, so near that a negative U isn't shown.", "Counting from the valence-band top, the study from r²SCAN's energies, in the same gap, has (+1/−1) at 0.13 eV.", "At a charge of −1, it has 2 P at 1.82 Å and 2 Hg at 2.32 Å, where P had 2 P at 2.17 to 2.21 Å and 2 Hg at 2.61 Å. At a charge of +1, it has 3 P at 1.83 to 1.90 Å and 1 Hg at 2.39 Å, where P had 2 P at 2.17 to 2.21 Å and 2 Hg at 2.61 Å (of which 1 Hg is now 3.94 Å away), and lies 0.9 Å off the site, and one P atom has moved 1.1 Å towards the defect's site.", "Another form of this crystal is 3 meV per atom lower, so this one may be unstable to a distortion that this supercell can't hold."], "on_the_method": {"known_error": "Only two deep acceptors' levels were checked, which were 0.06 and 0.13 eV deeper than measured."}}, "run_times": {"this_property": ["Our DFT code, r²SCAN single point (24 atoms, 18 k-points): 10 s on 4 vCPUs (AMD EPYC).", "Our DFT code, HSE06 single point with band energies (24 atoms, 36 k-points, bands at 2 k-points): 2.8 min on 32 vCPUs (Intel Xeon).", "Our DFT code, r²SCAN single point with band energies (24 atoms, 36 k-points, bands at 4 k-points): 19 s on 4 vCPUs (AMD EPYC).", "Our DFT code, r²SCAN DFPT Γ-point phonons, permittivity and Born charges with their ground state (24 atoms, 50 k-points, further k-points of its own for the field's response): 3.1 min on 16 vCPUs (AMD EPYC).", "pydefect, finite-size charge corrections, 12 runs: 2 to 3 s each on 4 vCPUs, summing to 26 s.", "Its runs, timed or not, include those on the perfect crystal, and the semilocal search for the defect's structures."]}}